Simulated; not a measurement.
{"formula": "LaAu4GaAl8", "space_group": "I4/mmm", "property": "relaxed structure and formation energy", "method": {"name": "r²SCAN", "program": "our DFT code", "known_error": "On alloys and other crystals with few anions or none in our tests, it missed measured formation enthalpies by 0.05 eV per atom and volumes by 1.5% on average. Its competing phases and elements may have used any of our builds. Put on one zero, their energies agreed within 0.13 meV per atom in nine of ten, but about one magnetic run in fifty ended in another state."}, "notes": ["A learned potential took the relaxation's first steps, and DFT finished it. No distortion of lower symmetry was looked for, except any that an order of spins or orbitals brings, so the crystal may be unstable against one.", "The values with spin–orbit coupling rest on a further run, with no atom moved. All the others leave it out. In our tests on six compounds, our DFT code and VASP differed by 0.01 eV per atom on average in the coupling's effect on the formation energy.", "The hull is built from a list of measured and predicted phases of these elements, in the same method. Most of those were relaxed by a learned potential and then loosely by DFT, which in a few left the potential's cell as it was.", "In our tests the cohesive energies of 22 transition metals missed by 0.4 eV per atom on average, and a compound carries its elements' errors in proportion.", "The states at the Fermi level are averaged over about 0.1 eV.", "A label such as Au1 counts that element's sites, in the structure's order.", "The formation energy is relative to double hcp La, fcc Au, α-Ga and fcc Al.", "Our list of phases has no other structure of this formula, so none was compared."], "values": {"formation_energy_eV_per_atom": -0.589, "energy_above_hull_meV_per_atom": 0, "cohesive_energy_eV_per_atom": 4.1, "band_gap_eV": 0.0, "states_at_fermi_level_per_eV_per_atom": 0.27, "unenhanced_sommerfeld_coefficient_mJ_per_K2_per_mol_of_atoms": 0.64, "density_g_per_cm3": 7.6, "volume_Å3_per_atom": 18.93, "magnetic_order": "none", "formation_energy_with_spin_orbit_eV_per_atom": -0.627, "band_gap_with_spin_orbit_eV": 0.0, "states_at_fermi_level_with_spin_orbit_per_eV_per_atom": 0.27, "dimensions_of_bonding": 3, "is_polar": false, "nearest_neighbours_Å": {"Au–Ga": 2.55, "Au–Al": 2.58, "La–Ga": 3.28}, "neighbours": {"La": "4 Ga at 3.28 Å, 4 Au at 3.31 Å and 8 Al at 3.49 Å", "Au1, Au2 and Au4": "8 Al at 2.60 to 2.61 Å [cube]", "Au3": "1 Ga at 2.55 Å, 4 Al at 2.58 Å and 4 La at 3.31 Å", "Ga": "1 Au at 2.55 Å, 4 Al at 2.63 Å and 4 La at 3.28 Å", "Al1": "3 Au (1 at 2.58 and 2 at 2.60 Å), 1 Ga at 2.63 Å, 5 Al (1 at 2.95, 2 at 3.02 and 2 at 3.05 Å) and 2 La at 3.49 Å", "Al2": "4 Au at 2.61 Å and 6 Al at 2.95 to 3.04 Å"}, "lowest_mixture_of_other_formulas": [{"formula": "LaAu2GaAl4", "space_group": "P4/nmm", "share_of_atoms": 0.571, "formation_energy_eV_per_atom": -0.668, "structure_is_by_analogy": true}, {"formula": "AuAl2", "space_group": "Fm-3m", "share_of_atoms": 0.429, "formation_energy_eV_per_atom": -0.483, "structure_is_from": "the Materials Project"}], "energy_above_that_mixture_meV_per_atom": -1}, "structure": {"cell": {"a": 6.071, "c": 28.763}, "sites": [["La", "4d", 0, 0.5, 0.25], ["Au", "2a", 0, 0, 0], ["Au", "2b", 0, 0, 0.5], ["Au", "4e", 0, 0, 0.2044], ["Au", "8g", 0, 0.5, 0.1032], ["Ga", "4e", 0, 0, 0.2931], ["Al", "16m", 0.2509, 0.2509, 0.3458], ["Al", "16m", 0.2496, 0.2496, 0.4483]], "relaxed_in": "r²SCAN", "before_relaxation": {"source": "a guess, made by putting other elements into another crystal's structure, and relaxing or resizing it with learned potentials", "space_group": "I4/mmm", "cell": {"a": 6.083, "c": 28.795}, "sites": [["La", "4d", 0, 0.5, 0.25], ["Au", "2a", 0, 0, 0], ["Au", "2b", 0, 0, 0.5], ["Au", "4e", 0, 0, 0.2034], ["Au", "8g", 0, 0.5, 0.1039], ["Ga", "4e", 0, 0, 0.2916], ["Al", "16m", 0.2499, 0.2499, 0.3451], ["Al", "16m", 0.2499, 0.2499, 0.4485]]}}, "notes_on_the_results": {"notes": ["The relaxed crystal is itself among the listed phases, one built by analogy with a form of SmAu₄Al₈Si.", "No lower state came from starting with parallel spins."]}, "run_times": {"relaxation_and_ground_state": ["The learned potential PET-MAD, first guess at the structure, which DFT may not use (28 atoms): 14 s on 4 vCPUs (AMD EPYC).", "Our DFT code, r²SCAN single point, 2 runs (28 atoms): 16 s (64 k-points, light settings) and 41 s (25 k-points, spin-polarised) on 4 vCPUs (Intel Xeon).", "Our DFT code, r²SCAN single point, 3 runs (28 atoms): from 12 s (64 k-points, spin-polarised, light settings) to 16 s (243 k-points) on 16 vCPUs (AMD EPYC), summing to 40 s.", "Our DFT code, r²SCAN relaxation, 2 runs (28 atoms): 16 s (72 k-points, 5 steps) and 23 s (243 k-points, 4 steps) on 16 vCPUs (AMD EPYC).", "Our DFT code, r²SCAN single point with band energies (28 atoms, 100 k-points, bands at 60 k-points): 21 s on 16 vCPUs (AMD EPYC).", "Our DFT code, r²SCAN single point with density of states (28 atoms, 49 k-points, 392-point k-mesh for the density of states): 14 s on 16 vCPUs (AMD EPYC).", "Our DFT code, r²SCAN+SOC single point with density of states (28 atoms, 49 k-points, 392-point k-mesh for the density of states): 56 s on 16 vCPUs (AMD EPYC).", "Together these used 50 vCPU-minutes."]}}